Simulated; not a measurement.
{"material": "amorphous SiO₂/largely crystalline HfO₂ with an oxide layer of 50% Ac and 50% Hg", "family": "dipole layers between amorphous silica and largely crystalline hafnia", "design": {"dopant": "Hg", "codopant": "Ac", "share": 50}, "added_cations_1e14_per_cm2": {"Ac": 3.63, "Hg": 3.63}, "method": "Learned potentials made this structure. NEP89 quenched the two films, and PET-MAD relaxed them, and then, with every mass set to 25 u, melted the middle of the stack at 5000 K, held it at 3200 K for 4.5 ps, cooled it to 1400 K in 9 ps and then to 100 K, and relaxed it. r²SCAN at 500 eV (PAW, Γ point, dipole correction) then relaxed it for up to 12 steps, towards 0.12 eV/Å. Atoms tagged 0 stayed where the potentials put them, and those tagged 2 moved as one body. The undoped stacks' and crystalline oxides' values were calculated beforehand in the DFT code, with the same PAW files. A threshold shift is the vacuum step of a blank, which is the same stack with a layer of HfO₂, less this stack's.", "check_against_measurements": "This method missed its check: for six elements, differences between mean shifts were 0.32 V off, where 0.25 was allowed and predicting no change gives 0.44. That supports a large change's direction, and not its size. The other quantities are unchecked. No measured shift was compared for Ac. No measured shift was compared for Hg.", "limits": "There is no silicon channel, gate metal or fixed charge, and the layer was put at the interface by hand. The potentials have no explicit long-range electrostatics. PET-MAD's energies favour large dipoles more than r²SCAN's do, so it probably exaggerates differences between layers. The slab's free faces can set its gap. The melt's height is fixed by an assumed volume for each oxide, which the added thickness mostly repeats.", "note": "This is one small glass. Its step scatters from glass to glass by 0.6 to 1.2 V, depending on the layer, so only the mean of many is a prediction. A state's shares are as the DFT code divides it among the atoms, and another division would give other shares.", "zero_of_the_shifts": "The blank only adds HfO₂ to HfO₂, which should shift nothing, yet its vacuum step lies 0.26 ± 0.05 V from that of the stack with no layer, for an unknown cause. So the zero of these shifts is unsure by about that much, and those from the blank were mostly more negative than the measured ones.", "left_out_of_the_mean_because": "the gap was under 0.2 eV", "r2SCAN": {"vacuum_step_hafnia_less_silica_eV": -0.549, "slab_gap_eV": 0.197, "highest_filled_state_shares": {"O": 0.96, "Si": 0.0, "Hf": 0.04, "Ac": 0.0, "Hg": 0.0}, "lowest_empty_state_shares": {"O": 0.96, "Si": 0.0, "Hf": 0.03, "Ac": 0.0, "Hg": 0.0}, "threshold_shift_V": -1.309, "largest_force_left_eV_per_angstrom": 2.298, "dopants": {"Ac": {"effective_coordination_number": 6.95, "oxygen_bond_angstrom": 2.598, "share_of_its_oxygens_on_Si": 0.19, "share_of_its_oxygens_on_Hf": 0.85}, "Hg": {"effective_coordination_number": 2.0, "oxygen_bond_angstrom": 2.123, "share_of_its_oxygens_on_Si": 0.75, "share_of_its_oxygens_on_Hf": 0.25}}, "Si_O_Si_bridges": 42, "oxygens_on_one_Si": 12, "O_O_bonds": 0}, "structure_from_the_learned_potentials": {"cell_angstrom": [10.5, 10.5, 30.0], "elements": "O O Si O Si O O O O O Si Si O O O O O O O Si O O Si O O O O O Si O O O O Si O Si O Si O O Si O O O Si O O O Si O Si Si Si Si Si O O O O O O O O O Si Si Si Si O Si O Si Hf O O O Hf Hf O O O O O O Hf Hf O O O O O O O O O O O O O O O Hf Hf O O Hf Hf O O Hf Hf O O O Hf O O Hf Hf Hf O Hf O O O O O Hf O O Hf Hf O Hf O O O O Hf Hf O O Hf Hf Ac O Hg Ac O O O Hg Hg Ac Hg O O O O O Ac O", "tags": "000100110111100000111011001101010000010101100100101111111100111110000000112212212121222121111221222222112111122221221122112121122211211112121112111111111111111111", "positions_angstrom": [[3.497, 2.172, 6.516], [4.709, 10.22, 8.843], [0.591, 2.062, 8.878], [7.546, 2.615, 9.693], [2.102, 1.363, 6.526], [1.678, 7.81, 5.419], [0.853, 2.111, 10.469], [1.391, 9.808, 16.177], [9.574, 1.588, 8.535], [8.647, 0.29, 10.641], [6.845, 4.034, 10.044], [8.982, 5.594, 11.9], [5.48, 3.818, 10.88], [1.025, 2.388, 5.861], [9.637, 4.157, 6.609], [4.038, 8.484, 6.071], [7.383, 0.137, 8.486], [5.687, 0.768, 6.676], [4.807, 8.202, 10.878], [4.182, 4.479, 11.572], [9.901, 6.229, 10.716], [10.448, 8.305, 9.152], [4.636, 0.999, 9.857], [7.794, 4.854, 11.084], [1.365, 6.654, 7.799], [8.922, 6.267, 8.23], [8.163, 8.11, 10.162], [2.306, 7.796, 10.079], [2.509, 8.99, 6.177], [6.906, 9.334, 12.048], [2.26, 10.498, 5.651], [3.183, 1.035, 10.541], [4.19, 7.248, 8.447], [8.236, 1.189, 9.354], [9.948, 6.637, 5.884], [6.011, 10.142, 7.818], [7.526, 5.428, 6.19], [3.861, 7.253, 10.037], [5.747, 3.474, 6.591], [7.942, 8.12, 15.294], [4.978, 2.168, 7.131], [8.885, 0.557, 16.066], [8.458, 6.78, 12.906], [4.911, 2.234, 8.774], [9.001, 5.64, 6.738], [5.936, 2.932, 14.266], [5.216, 6.1, 6.551], [1.629, 1.094, 8.075], [9.753, 4.335, 14.503], [0.963, 3.523, 8.238], [4.937, 4.114, 14.563], [9.331, 7.188, 9.517], [6.173, 0.23, 12.487], [2.215, 2.025, 11.385], [8.877, 7.137, 14.455], [8.82, 5.595, 15.108], [2.932, 3.449, 11.544], [5.558, 5.343, 15.465], [6.573, 4.87, 8.644], [2.074, 9.091, 7.729], [4.877, 10.446, 13.435], [5.71, 0.934, 11.057], [6.334, 0.142, 16.007], [1.784, 1.395, 12.821], [8.319, 9.3, 11.285], [6.244, 4.941, 7.037], [4.938, 7.596, 7.079], [1.471, 7.997, 8.724], [6.199, 8.6, 7.351], [1.042, 6.544, 6.2], [1.518, 5.007, 5.916], [0.704, 3.779, 6.636], [9.923, 9.916, 20.126], [7.459, 3.394, 19.141], [6.309, 6.6, 22.766], [9.809, 4.077, 22.576], [6.245, 4.348, 20.392], [8.059, 5.485, 23.058], [8.055, 9.364, 24.512], [8.14, 0.19, 20.962], [6.309, 4.076, 22.574], [7.982, 5.485, 20.916], [2.808, 6.6, 22.768], [2.894, 7.071, 19.309], [4.558, 5.486, 23.058], [1.057, 0.237, 23.044], [8.062, 6.925, 24.578], [5.112, 2.714, 19.983], [9.808, 1.357, 22.758], [2.557, 5.975, 16.664], [1.544, 2.052, 16.898], [8.308, 8.215, 20.278], [6.791, 2.781, 16.78], [4.556, 9.365, 24.516], [4.558, 6.924, 24.581], [0.904, 5.553, 20.908], [6.306, 9.328, 22.563], [4.557, 4.111, 24.527], [9.809, 6.603, 22.756], [4.556, 1.669, 24.573], [9.809, 9.331, 22.561], [6.309, 8.075, 24.149], [2.148, 3.994, 16.52], [2.61, 9.848, 18.749], [2.808, 9.326, 22.562], [9.616, 6.585, 20.269], [6.184, 1.862, 18.436], [1.253, 10.475, 20.985], [9.586, 9.056, 12.294], [1.057, 5.485, 23.057], [9.809, 8.073, 24.143], [1.059, 4.111, 24.529], [1.058, 1.669, 24.575], [2.434, 4.053, 18.68], [2.808, 8.074, 24.149], [2.807, 1.352, 22.757], [9.842, 4.609, 12.881], [2.95, 9.002, 20.425], [9.808, 2.819, 24.156], [6.308, 2.818, 24.155], [8.955, 3.026, 14.898], [0.126, 0.589, 17.034], [8.057, 4.111, 24.531], [4.341, 1.478, 17.759], [2.806, 4.076, 22.573], [4.124, 8.421, 16.759], [0.501, 8.154, 20.012], [4.556, 0.236, 23.042], [1.053, 6.924, 24.578], [6.308, 1.352, 22.76], [6.676, 9.34, 20.406], [2.706, 5.304, 20.154], [8.058, 1.669, 24.577], [7.682, 9.406, 16.869], [4.376, 10.475, 20.901], [6.83, 10.424, 18.681], [9.543, 9.356, 17.941], [1.057, 9.364, 24.515], [7.392, 1.742, 15.083], [8.058, 0.239, 23.043], [5.63, 5.438, 18.663], [5.0, 8.216, 19.984], [4.909, 7.282, 18.248], [2.808, 2.818, 24.152], [1.065, 7.72, 17.452], [0.027, 0.984, 18.983], [3.953, 8.505, 12.761], [2.721, 1.673, 19.547], [3.612, 3.497, 15.316], [7.35, 1.023, 13.23], [4.505, 5.35, 21.001], [1.707, 7.775, 13.924], [0.338, 0.043, 12.58], [3.798, 0.217, 15.874], [4.083, 6.913, 15.086], [0.659, 4.415, 15.27], [3.787, 5.764, 10.687], [9.678, 6.12, 18.393], [4.455, 4.842, 13.134], [6.758, 7.769, 17.736], [7.586, 5.06, 17.263], [10.403, 7.57, 14.821]]}, "structure_after_r2SCAN": {"cell_angstrom": [10.5, 10.5, 30.0], "elements": "O O Si O Si O O O O O Si Si O O O O O O O Si O O Si O O O O O Si O O O O Si O Si O Si O O Si O O O Si O O O Si O Si Si Si Si Si O O O O O O O O O Si Si Si Si O Si O Si Hf O O O Hf Hf O O O O O O Hf Hf O O O O O O O O O O O O O O O Hf Hf O O Hf Hf O O Hf Hf O O O Hf O O Hf Hf Hf O Hf O O O O O Hf O O Hf Hf O Hf O O O O Hf Hf O O Hf Hf Ac O Hg Ac O O O Hg Hg Ac Hg O O O O O Ac O", "tags": "000100110111100000111011001101010000010101100100101111111100111110000000112212212121222121111221222222112111122221221122112121122211211112121112111111111111111111", "positions_angstrom": [[3.497, 2.172, 6.516], [4.709, 10.22, 8.843], [0.591, 2.062, 8.878], [7.529, 2.602, 9.683], [2.102, 1.363, 6.526], [1.678, 7.81, 5.419], [0.85, 2.079, 10.472], [0.877, 10.132, 15.814], [9.574, 1.588, 8.535], [8.634, 0.311, 10.656], [6.817, 4.012, 10.019], [8.896, 5.601, 11.852], [5.445, 3.807, 10.846], [1.025, 2.388, 5.861], [9.637, 4.157, 6.609], [4.038, 8.484, 6.071], [7.383, 0.137, 8.486], [5.687, 0.768, 6.676], [4.839, 7.826, 10.961], [4.108, 4.467, 11.427], [9.874, 6.242, 10.715], [10.448, 8.305, 9.152], [4.586, 1.004, 9.824], [7.739, 4.859, 11.034], [1.365, 6.654, 7.799], [8.922, 6.267, 8.23], [8.126, 8.138, 10.127], [2.31, 7.803, 10.082], [2.509, 8.99, 6.177], [6.87, 9.401, 12.077], [2.26, 10.498, 5.651], [3.156, 0.954, 10.576], [4.19, 7.248, 8.447], [8.236, 1.189, 9.354], [9.948, 6.637, 5.884], [6.011, 10.142, 7.818], [7.526, 5.428, 6.19], [3.811, 7.118, 9.997], [5.747, 3.474, 6.591], [7.782, 8.152, 15.221], [4.978, 2.168, 7.131], [8.493, 0.602, 15.678], [8.35, 6.822, 12.78], [4.911, 2.234, 8.774], [9.001, 5.64, 6.738], [5.994, 3.491, 14.345], [5.216, 6.1, 6.551], [1.629, 1.094, 8.075], [9.68, 4.439, 14.483], [0.963, 3.523, 8.238], [4.779, 4.544, 14.421], [9.308, 7.204, 9.508], [6.104, 0.3, 12.414], [2.188, 1.963, 11.4], [8.719, 7.217, 14.324], [8.648, 5.652, 14.956], [2.955, 3.342, 11.608], [5.213, 5.881, 15.238], [6.573, 4.87, 8.644], [2.074, 9.091, 7.729], [4.756, 10.505, 13.298], [5.693, 0.958, 10.981], [5.957, 0.7, 15.987], [1.707, 1.415, 12.863], [8.254, 9.319, 11.252], [6.244, 4.941, 7.037], [4.938, 7.596, 7.079], [1.471, 7.997, 8.724], [6.199, 8.6, 7.351], [1.042, 6.544, 6.2], [1.518, 5.007, 5.916], [0.704, 3.779, 6.636], [9.452, 10.146, 19.753], [7.073, 3.575, 18.481], [5.843, 6.702, 22.409], [9.343, 4.179, 22.219], [5.786, 4.498, 20.001], [7.592, 5.587, 22.701], [7.588, 9.466, 24.155], [7.672, 0.305, 20.604], [5.842, 4.178, 22.217], [7.548, 5.49, 20.496], [2.342, 6.701, 22.41], [2.388, 7.229, 19.006], [4.092, 5.588, 22.701], [0.591, 0.339, 22.687], [7.595, 7.027, 24.221], [4.888, 2.748, 19.71], [9.341, 1.458, 22.401], [2.665, 6.13, 16.634], [1.244, 2.297, 16.486], [7.746, 8.282, 19.958], [6.523, 3.297, 16.723], [4.09, 9.467, 24.158], [4.092, 7.026, 24.224], [0.432, 5.712, 20.588], [5.839, 9.43, 22.205], [4.09, 4.213, 24.17], [9.342, 6.704, 22.399], [4.09, 1.771, 24.215], [9.342, 9.433, 22.203], [5.843, 8.177, 23.791], [2.067, 4.171, 16.361], [2.172, 10.029, 18.429], [2.342, 9.428, 22.204], [9.202, 6.818, 20.0], [5.632, 1.89, 18.062], [0.778, 10.644, 20.644], [9.521, 9.061, 12.259], [0.591, 5.587, 22.7], [9.342, 8.175, 23.786], [0.593, 4.213, 24.172], [0.591, 1.77, 24.218], [2.043, 4.201, 18.463], [2.342, 8.176, 23.792], [2.341, 1.454, 22.399], [9.712, 4.569, 12.834], [2.522, 9.137, 20.084], [9.342, 2.92, 23.799], [5.842, 2.92, 23.797], [9.032, 3.068, 15.03], [-0.286, 0.992, 16.628], [7.59, 4.213, 24.173], [3.798, 1.882, 17.442], [2.34, 4.177, 22.216], [3.498, 8.692, 16.389], [0.028, 8.364, 19.662], [4.09, 0.338, 22.685], [0.587, 7.026, 24.221], [5.841, 1.454, 22.403], [6.135, 9.441, 20.121], [2.242, 5.494, 19.888], [7.591, 1.771, 24.219], [7.23, 9.656, 16.663], [3.95, 10.596, 20.554], [6.318, 10.534, 18.406], [9.006, 9.589, 17.665], [0.59, 9.466, 24.157], [7.228, 2.019, 14.958], [7.592, 0.341, 22.686], [5.222, 5.648, 18.377], [4.494, 8.326, 19.574], [4.246, 7.373, 17.783], [2.342, 2.92, 23.795], [0.617, 8.064, 17.177], [-0.391, 1.222, 18.571], [3.748, 8.736, 12.494], [2.154, 1.826, 19.378], [3.5, 3.763, 15.059], [7.14, 1.263, 13.167], [4.089, 5.417, 20.644], [1.34, 7.801, 13.225], [0.17, 0.129, 12.724], [3.2, 0.514, 15.596], [3.513, 7.211, 14.762], [0.616, 4.748, 15.141], [3.55, 5.56, 10.375], [9.326, 6.38, 18.124], [4.373, 5.076, 12.907], [6.13, 8.045, 17.257], [7.249, 5.789, 16.981], [10.268, 7.584, 14.61]]}, "run_times": ["melt and quench of 2 cells with the learned potential PET-MAD, 64 runs (162 atoms): 2,187 to 12,971 s each on 4 vCPUs (AMD EPYC, Intel Xeon).", "r²SCAN relaxation, 117 runs (162 atoms): 395 to 4,771 s each on 16 vCPUs (AMD EPYC, Intel Xeon).", "HSE06 single point (162 atoms): 1,364 s on 16 vCPUs (AMD EPYC)."]}